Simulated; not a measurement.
{"formula": "Ta2Ni3Zn", "space_group": "P6_3/mmc", "property": "relaxed structure and formation energy", "method": {"name": "r²SCAN", "program": "dft", "known_error": "On magnetic metals in our tests, it missed measured formation enthalpies by 0.08 eV per atom and volumes by 2% on average. Its competing phases and elements may have used any of our builds. Put on one zero, their energies agreed within 0.13 meV per atom in nine of ten, but about one magnetic run in fifty ended in another state."}, "notes": ["A learned potential took the relaxation's first steps, and DFT finished it. No distortion of lower symmetry was looked for, except any that an order of spins or orbitals brings, so the crystal may be unstable against one.", "The values with spin–orbit coupling rest on a further run, with no atom moved and the spins started along c. All the others leave it out.", "The hull is built from a list of measured and predicted phases of these elements, in the same method. Most of those were relaxed by a learned potential and then loosely by DFT, which in a few left the potential's cell as it was.", "In our tests the cohesive energies of 22 transition metals missed by 0.4 eV per atom on average, and a compound carries its elements' errors in proportion.", "The states at the Fermi level are averaged over about 0.1 eV.", "The formation energy is relative to bcc Ta, ferromagnetic fcc Ni and hcp Zn.", "Our list of phases has no other structure of this formula, so none was compared.", "The magnetic orders were compared without spin–orbit coupling, which is strong on Ta, and can change which is lowest."], "caution": "Some of these results are doubtful; see the notes after them.", "structure": {"cell": {"a": 4.842, "c": 7.731}, "sites": [["Ta", "4f", "1/3", "2/3", 0.0618], ["Ni", "6h", 0.8289, 0.6578, 0.25], ["Zn", "2a", 0, 0, 0]], "relaxed_in": "r²SCAN", "before_relaxation": {"source": "a calculated one from the Alexandria database", "space_group": "P6_3/mmc", "cell": {"a": 4.903, "c": 7.745}, "sites": [["Ta", "4f", "1/3", "2/3", 0.0546], ["Ni", "6h", 0.828, 0.656, 0.25], ["Zn", "2a", 0, 0, 0]]}}, "values": {"formation_energy_eV_per_atom": -0.214, "energy_above_hull_meV_per_atom": 68, "cohesive_energy_eV_per_atom": 5.44, "band_gap_eV": 0.0, "states_at_fermi_level_per_eV_per_atom": 0.77, "unenhanced_sommerfeld_coefficient_mJ_per_K2_per_mol_of_atoms": 1.82, "density_g_per_cm3": 12.77, "volume_Å3_per_atom": 13.08, "magnetic_order": "ferromagnetic", "kind_of_order_is_decided_in_this_method": false, "net_moment_μB_per_formula_unit": 1.77, "formation_energy_with_spin_orbit_eV_per_atom": -0.216, "band_gap_with_spin_orbit_eV": 0.0, "states_at_fermi_level_with_spin_orbit_per_eV_per_atom": 0.78, "dimensions_of_bonding": 3, "is_polar": false, "nearest_neighbours_Å": {"Ni–Ni": 2.36, "Ni–Zn": 2.41, "Ta–Ni": 2.77}, "neighbours": {"Ta": "9 Ni (3 at 2.77 and 6 at 2.82 Å), 3 Zn at 2.84 Å and 4 Ta (1 at 2.91 and 3 at 2.95 Å)", "Ni": "4 Ni (2 at 2.36 and 2 at 2.49 Å), 2 Zn at 2.41 Å and 6 Ta (2 at 2.77 and 4 at 2.82 Å) [icosahedron]", "Zn": "6 Ni at 2.41 Å and 6 Ta at 2.84 Å [icosahedron]"}, "shortest_distances_of_other_pairs_Å": {"Zn–Zn": 3.87}, "lowest_mixture_of_other_formulas": [{"formula": "TaNi3", "space_group": "I4/mmm", "share_of_atoms": 0.6, "formation_energy_eV_per_atom": -0.341, "structure_is_from": "the Materials Project"}, {"formula": "TaZn2", "space_group": "P6_3/mmc", "share_of_atoms": 0.25, "formation_energy_eV_per_atom": -0.16, "structure_is_from": "the Materials Project"}, {"formula": "Ta2Ni", "space_group": "I4/mcm", "share_of_atoms": 0.15, "formation_energy_eV_per_atom": -0.253, "structure_is_from": "the Materials Project"}], "energy_above_that_mixture_meV_per_atom": 68}, "notes_on_the_results": {"notes": ["The magnetic order is undecided, since the lowest states are too close to rank with confidence. DFT often gives a metal weak moments that the real one lacks, so this one's may not be real."]}, "run_times": {"relaxation_and_ground_state": ["The learned potential PET-OMat, first guess at the structure, which DFT may not use (12 atoms): 7 s on 4 vCPUs (Intel Xeon).", "r²SCAN single point, 7 runs (12 atoms): from 11 s (320 k-points, light settings) to 47 s (320 k-points, spin-polarised, light settings) on 4 vCPUs, summing to 2.6 min.", "r²SCAN single point, 5 runs (12 atoms, spin-polarised): from 9 s (700 k-points) to 15 s (320 k-points, light settings) on 16 vCPUs (AMD EPYC), summing to 58 s.", "r²SCAN relaxation, 5 runs (12 atoms): from 8 s (700 k-points, 4 steps) to 17 s (320 k-points, spin-polarised, 6 steps) on 16 vCPUs, summing to 60 s.", "r²SCAN single point with band energies (12 atoms, 700 k-points, bands at 138 k-points, spin-polarised): 20 s on 16 vCPUs (AMD EPYC).", "r²SCAN single point with density of states (12 atoms, 144 k-points, 1,152-point k-mesh for the density of states, spin-polarised): 11 s on 16 vCPUs (Intel Xeon).", "r²SCAN+SOC single point with density of states (12 atoms, 144 k-points, 1,152-point k-mesh for the density of states): 23 s on 16 vCPUs (AMD EPYC).", "Together these used 57 vCPU-minutes."]}}